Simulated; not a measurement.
{"formula": "Ni5GaS", "space_group": "P4/mmm", "property": "relaxed structure and formation energy", "method": {"name": "r²SCAN", "program": "dft", "known_error": "On alloys and other crystals with few anions or none in our tests, it missed measured formation enthalpies by 0.05 eV per atom and volumes by 1.5% on average. Its competing phases and elements may have used one too. Put on one zero, their energies agreed within 0.13 meV per atom in nine of ten, but about one magnetic run in fifty ended in another state."}, "notes": ["A learned potential took the relaxation's first steps, and DFT finished it. No distortion of lower symmetry was looked for, except any that an order of spins or orbitals brings, so the crystal may be unstable against one.", "The hull is built from a list of measured and predicted phases of these elements, in the same method. Most of those were relaxed by a learned potential and then loosely by DFT, which in a few left the potential's cell as it was.", "In our tests the cohesive energies of 22 transition metals missed by 0.4 eV per atom on average, and a compound carries its elements' errors in proportion.", "The states at the Fermi level are averaged over about 0.1 eV.", "A label such as Ni1 counts that element's sites, in the structure's order.", "Our list of phases has no other structure of this formula, so none was compared."], "structure": {"cell": {"a": 3.575, "c": 6.195}, "sites": [["Ni", "1a", 0, 0, 0], ["Ni", "4i", 0, 0.5, 0.2856], ["Ga", "1c", 0.5, 0.5, 0], ["S", "1b", 0, 0, 0.5]], "relaxed_in": "r²SCAN", "before_relaxation": {"source": "a calculated one, made by putting other elements into a structure from the Materials Project or the Crystallography Open Database and relaxing it with the learned potential PET-OMat", "space_group": "P4/mmm", "cell": {"a": 3.595, "c": 6.273}, "sites": [["Ni", "1a", 0, 0, 0], ["Ni", "4i", 0, 0.5, 0.2888], ["Ga", "1c", 0.5, 0.5, 0], ["S", "1b", 0, 0, 0.5]]}}, "values": {"formation_energy_eV_per_atom": -0.297, "energy_above_hull_meV_per_atom": 16, "cohesive_energy_eV_per_atom": 4.45, "band_gap_eV": 0.0, "states_at_fermi_level_per_eV_per_atom": 0.55, "unenhanced_sommerfeld_coefficient_mJ_per_K2_per_mol_of_atoms": 1.31, "density_g_per_cm3": 8.29, "volume_Å3_per_atom": 11.31, "magnetic_order": "none", "dimensions_of_bonding": 3, "is_polar": false, "nearest_neighbours_Å": {"Ni–S": 2.23, "Ni–Ga": 2.51, "Ni–Ni": 2.51}, "neighbours": {"Ni1": "8 Ni at 2.51 Å and 4 Ga at 2.53 Å [cuboctahedron]", "Ni2": "2 S at 2.23 Å (107° apart), 7 Ni (2 at 2.51, 4 at 2.53 and 1 at 2.66 Å) and 2 Ga at 2.51 Å", "Ga": "12 Ni (8 at 2.51 and 4 at 2.53 Å) [cuboctahedron]", "S": "8 Ni at 2.23 Å [SNi₈ cube]"}, "shortest_distances_of_other_pairs_Å": {"Ga–Ga": 3.57}, "lowest_mixture_of_other_formulas": [{"formula": "Ni3Ga", "space_group": "Pm-3m", "share_of_atoms": 0.571, "formation_energy_eV_per_atom": -0.278, "structure_is_from": "the Materials Project"}, {"formula": "Ni3S2", "space_group": "R32", "share_of_atoms": 0.357, "formation_energy_eV_per_atom": -0.432, "structure_is_from": "the Materials Project"}, {"formula": "Ni", "share_of_atoms": 0.071}], "energy_above_that_mixture_meV_per_atom": 16}, "notes_on_the_results": {"notes": ["The formation energy is relative to ferromagnetic fcc Ni, α-Ga and orthorhombic S₈.", "No lower state came from starting with parallel or opposed spins."]}, "run_times": {"relaxation_and_ground_state": ["The learned potential PET-OMat, first guess at the structure, which DFT may not use (7 atoms): 8 s on 4 vCPUs (Intel Xeon).", "r²SCAN single point, 12 runs: from 7 s (7 atoms, 392 k-points, light settings) to 30 s (14 atoms, 192 k-points, spin-polarised, light settings) on 4 vCPUs, summing to 2.9 min.", "r²SCAN relaxation (7 atoms, 486 k-points, 5 steps): 16 s on 4 vCPUs (AMD EPYC).", "r²SCAN relaxation (7 atoms, 1,152 k-points, 4 steps): 7 s on 16 vCPUs (AMD EPYC).", "r²SCAN single point with band energies (7 atoms, 576 k-points, bands at 260 k-points): 20 s on 4 vCPUs (AMD EPYC).", "Together these used 16 vCPU-minutes."]}}